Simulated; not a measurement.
{"material": "amorphous Sc₀.₆La₀.₄O₁.₅ on monolayer MoS₂", "family": "amorphous insulators on monolayer channels", "design": {"channel": "MoS2", "host": "Sc", "guest": "La", "share": 0.4, "nitrogen": 0}, "what": "one periodic stack of amorphous Sc₀.₆La₀.₄O₁.₅ and monolayer MoS₂, with two interfaces", "formula": "La18Mo12Sc26H8O70S24", "method": "A stack is periodic, with one perfect trigonal prismatic sheet of 12 formula units between the two faces of a film of the insulator. The film was melted and quenched alone by the learned potential PET-MAD, with every mass set to 25 u, and four hydrogens on each face, which extra anions balance (two H₂O in an oxide). Restraints kept it within 21 Å, the anions apart, and each hydrogen on an anion near its face. That potential, with D3's dispersion, laid the sheet on the film and set the stack's height. Then r²SCAN+rVV10 relaxed its atoms for up to about eight steps at Γ, and r²SCAN at one other k-point lined up the sheet and the film's middle by the potentials at their atoms. The insulator's edges are medians over 6 cells of the glass alone, which PET-MAD quenched and r²SCAN relaxed. They are from PBE0 with 1/ε∞ of exact exchange, in one snapshot of PET-MAD's zero-point and 300 K vibrations. The sheet is cut from the 2H crystal, as r²SCAN+rVV10 relaxes that. Its edges are the free sheet's in HSE06, each moved as spin–orbit coupling moves r²SCAN's. The code is our DFT code, but for the crystal, the spin–orbit shifts and the glass's ε∞, which are VASP's.", "check_against_measurements": {"summary": "This method failed its check, against 20 barriers for holes by photoemission on MoS₂ and WS₂ of one or more layers. A change of insulator was 1.31 eV off (root mean square), where 0.5 was allowed and predicting no change gives 1.28. The values were 1.0 eV off, and the worst, one each of TiO₂ and ZnO, 2.5 eV. Three changes of channel on silica were 0.95 eV off, against 0.57. Six conduction edges by internal photoemission were from 0.4 eV too low to 1.4 eV too high. These figures are from before hydrogen was tethered to the anions in the melt. The channel's gap, which the barrier for electrons subtracts, is unchecked, as are the density, the permittivity and the bonds.", "properties": {}}, "caveats": ["The barriers rest on the dipoles of the film's faces, which the potential and the assumed amount of hydrogen set, and the standard errors leave that out. The potential feels no long-range field, and nothing keeps a film unpolarised. So a stack's barriers are for the film's middle, between faces whose own can differ by 2 eV. An insulator that is grown on a sheet may meet it quite differently, and its screening of the sheet's gap isn't included.", "A stack has a gap if r²SCAN gives it over 0.3 eV at its one k-point. The others are averaged in, and the mean is unsound if they are the majority.", "By our own rule, a cell is partly crystallised if its cations' strongest Bragg peak is over half a perfect crystal's. Glassy ones have 0.15 to 0.4 of it, and some lie between.", "The hybrid's gaps of these glasses can miss those of real films by about 2 eV either way. Silica's is 9.9 eV against a measured 8.9 (Afanas'ev and Stesmans, 2000).", "The quick quench leaves defects in some films, such as molecules of water, or silicon with under four anions."], "this_stack": {"electron_barrier_ev": 3.978, "hole_barrier_ev": -0.443, "r2scan_gap_at_one_k_point_ev": 0.89}, "mean_of_all_stacks": {"electron_barrier_ev": 3.569, "hole_barrier_ev": -0.037, "percent_with_a_gap": 100.0}, "partly_crystallised": false, "strongest_bragg_peak_of_the_cations": 0.422, "closest_pair_across_without_hydrogen": {"atoms": "S–O", "angstrom": 2.8}, "hydrogens_on_no_anion": 0, "oxygens_with_two_or_more_hydrogens": 1, "quench_ps": 14.4, "structure_from_learned_potential": {"lattice_angstrom": [[11.0, 0.0, 0.0], [-5.5, 9.526, 0.0], [0.0, 0.0, 24.573]], "sites_fractional": [["Mo", 0.1568, 0.6377, 0.0533], ["S", 0.8196, 0.3039, 0.9911], ["S", 0.8238, 0.3047, 0.1181], ["Mo", 0.3241, 0.9712, 0.0551], ["S", 0.9871, 0.6352, 0.992], ["S", 0.9897, 0.6361, 0.1181], ["Mo", 0.1568, 0.1381, 0.0548], ["S", 0.8213, 0.8016, 0.9927], ["S", 0.821, 0.8035, 0.1189], ["Mo", 0.3248, 0.4695, 0.0521], ["S", 0.9882, 0.1353, 0.9913], ["S", 0.989, 0.1387, 0.1172], ["Mo", 0.4885, 0.8038, 0.0542], ["S", 0.1556, 0.4704, 0.9891], ["S", 0.1574, 0.4672, 0.1125], ["Mo", 0.4885, 0.3025, 0.0543], ["S", 0.1569, 0.9717, 0.9929], ["S", 0.1564, 0.9718, 0.1183], ["Mo", 0.6547, 0.6367, 0.0552], ["S", 0.3223, 0.3008, 0.9899], ["S", 0.3232, 0.3053, 0.117], ["Mo", 0.8207, 0.9691, 0.055], ["S", 0.4913, 0.6389, 0.9908], ["S", 0.4864, 0.636, 0.1172], ["Mo", 0.6553, 0.1376, 0.055], ["S", 0.323, 0.8058, 0.9907], ["S", 0.322, 0.8025, 0.1177], ["Mo", 0.8213, 0.4694, 0.0551], ["S", 0.4894, 0.1366, 0.9914], ["S", 0.4893, 0.1379, 0.1183], ["Mo", 0.9883, 0.8033, 0.0557], ["S", 0.6556, 0.4706, 0.9916], ["S", 0.6549, 0.47, 0.1183], ["Mo", 0.9868, 0.3026, 0.0527], ["S", 0.6553, 0.9716, 0.9916], ["S", 0.6545, 0.9702, 0.1182], ["O", 0.0119, 0.0666, 0.77], ["O", 0.0125, 0.8084, 0.8872], ["La", 0.3527, 0.6951, 0.2677], ["O", 0.4692, 0.2652, 0.2999], ["Sc", 0.6326, 0.9356, 0.3006], ["La", 0.5598, 0.559, 0.7733], ["O", 0.3111, 0.7888, 0.4498], ["La", 0.5003, 0.7551, 0.6547], ["O", 0.6945, 0.2493, 0.5183], ["O", 0.6273, 0.916, 0.4464], ["Sc", 0.7352, 0.1222, 0.6062], ["O", 0.5084, 0.1331, 0.7629], ["Sc", 0.4297, 0.0688, 0.2976], ["Sc", 0.4736, 0.9424, 0.4084], ["O", 0.5624, 0.7174, 0.8589], ["Sc", 0.6098, 0.3105, 0.4616], ["O", 0.2526, 0.0547, 0.8486], ["O", 0.3638, 0.4721, 0.3143], ["La", 0.0825, 0.4111, 0.6505], ["O", 0.9445, 0.7585, 0.2765], ["Sc", 0.322, 0.3423, 0.5111], ["O", 0.1372, 0.8848, 0.7654], ["O", 0.4737, 0.7946, 0.3523], ["O", 0.6452, 0.0101, 0.6768], ["O", 0.9923, 0.8704, 0.6035], ["La", 0.769, 0.6908, 0.6368], ["O", 0.7212, 0.4539, 0.6596], ["O", 0.1921, 0.2758, 0.6717], ["Sc", 0.8585, 0.4989, 0.7186], ["Sc", 0.2599, 0.0821, 0.421], ["Sc", 0.8074, 0.2231, 0.365], ["O", 0.9102, 0.1471, 0.6538], ["La", 0.3933, 0.0404, 0.5446], ["O", 0.3106, 0.0727, 0.6843], ["O", 0.9396, 0.2038, 0.4201], ["Sc", 0.675, 0.8915, 0.5226], ["O", 0.4573, 0.7056, 0.7541], ["O", 0.7181, 0.437, 0.7831], ["Sc", 0.5322, 0.8521, 0.8102], ["La", 0.8432, 0.5591, 0.8619], ["Sc", 0.7125, 0.3782, 0.5831], ["O", 0.0734, 0.5957, 0.6963], ["O", 0.5362, 0.3783, 0.5355], ["La", 0.8613, 0.9453, 0.4083], ["Sc", 0.9212, 0.8454, 0.7595], ["Sc", 0.1713, 0.2787, 0.7542], ["O", 0.6001, 0.0895, 0.3468], ["O", 0.8224, 0.05, 0.3311], ["O", 0.9605, 0.3625, 0.3202], ["O", 0.8394, 0.3428, 0.8569], ["O", 0.2221, 0.5095, 0.4007], ["La", 0.1415, 0.8226, 0.6608], ["O", 0.9103, 0.702, 0.7077], ["Sc", 0.3151, 0.1001, 0.7693], ["Sc", 0.7879, 0.5636, 0.3864], ["O", 0.29, 0.595, 0.6187], ["La", 0.9343, 0.3206, 0.4979], ["O", 0.1505, 0.6882, 0.3206], ["O", 0.142, 0.5602, 0.2209], ["O", 0.108, 0.2915, 0.8381], ["O", 0.5447, 0.9317, 0.569], ["O", 0.2289, 0.9829, 0.2642], ["Sc", 0.7412, 0.6929, 0.2856], ["Sc", 0.6403, 0.5943, 0.514], ["O", 0.8389, 0.0746, 0.5462], ["O", 0.4357, 0.5574, 0.4937], ["Sc", 0.8163, 0.052, 0.7238], ["O", 0.2146, 0.8121, 0.5679], ["Sc", 0.7075, 0.2354, 0.7956], ["O", 0.0623, 0.6104, 0.8187], ["O", 0.2935, 0.28, 0.4329], ["O", 0.1688, 0.9928, 0.4892], ["La", 0.9521, 0.5371, 0.2709], ["O", 0.7802, 0.3714, 0.4123], ["O", 0.3511, 0.8387, 0.6951], ["Sc", 0.1491, 0.6448, 0.406], ["La", 0.4757, 0.6065, 0.399], ["O", 0.8788, 0.3158, 0.7471], ["O", 0.802, 0.5822, 0.5546], ["La", 0.136, 0.2957, 0.3592], ["La", 0.416, 0.3127, 0.6522], ["O", 0.7923, 0.7946, 0.4866], ["O", 0.148, 0.3451, 0.54], ["O", 0.7289, 0.7219, 0.3638], ["O", 0.0893, 0.0252, 0.3705], ["O", 0.5368, 0.5562, 0.6828], ["O", 0.5612, 0.1776, 0.621], ["O", 0.773, 0.8547, 0.7122], ["Sc", 0.2464, 0.6738, 0.7533], ["La", 0.2848, 0.6465, 0.5289], ["Sc", 0.1061, 0.8625, 0.3288], ["Sc", 0.0195, 0.4043, 0.8147], ["O", 0.6217, 0.722, 0.5753], ["La", 0.0506, 0.1022, 0.5924], ["La", 0.0133, 0.7626, 0.5099], ["O", 0.4773, 0.9354, 0.2551], ["O", 0.6112, 0.7615, 0.2618], ["O", 0.9917, 0.7102, 0.4027], ["Sc", 0.1794, 0.8414, 0.8378], ["O", 0.733, 0.5079, 0.308], ["O", 0.29, 0.1955, 0.5739], ["O", 0.8754, 0.342, 0.5974], ["O", 0.6964, 0.0404, 0.7925], ["O", 0.6291, 0.5036, 0.4377], ["O", 0.7919, 0.7085, 0.8121], ["O", 0.4549, 0.1115, 0.4526], ["O", 0.1798, 0.4651, 0.7534], ["O", 0.3607, 0.3035, 0.7628], ["O", 0.3098, 0.9688, 0.3639], ["Sc", 0.488, 0.0498, 0.689], ["O", 0.0642, 0.5675, 0.4865], ["O", 0.8125, 0.9397, 0.8844], ["La", 0.0716, 0.0894, 0.8705], ["O", 0.3421, 0.8185, 0.8198], ["H", 0.4039, 0.4175, 0.2992], ["H", 0.563, 0.3464, 0.3043], ["H", 0.1349, 0.508, 0.1882], ["H", 0.1933, 0.9751, 0.2281], ["H", 0.7398, 0.8437, 0.8732], ["H", 0.5154, 0.6846, 0.8934], ["H", 0.0295, 0.8181, 0.926], ["H", 0.7661, 0.9691, 0.9104]]}, "structure_after_r2scan": {"lattice_angstrom": [[11.0, 0.0, 0.0], [-5.5, 9.526, 0.0], [0.0, 0.0, 24.573]], "sites_fractional": [["Mo", 0.1466, 0.5765, 0.0639], ["S", 0.8107, 0.2413, 0.0006], ["S", 0.814, 0.2439, 0.1282], ["Mo", 0.3148, 0.9099, 0.0659], ["S", 0.9789, 0.5772, 0.0006], ["S", 0.9792, 0.5753, 0.1276], ["Mo", 0.1469, 0.0776, 0.0655], ["S", 0.8115, 0.7424, 0.0015], ["S", 0.8115, 0.7422, 0.1292], ["Mo", 0.3135, 0.4089, 0.0636], ["S", 0.9796, 0.0747, 0.0015], ["S", 0.9789, 0.0771, 0.1284], ["Mo", 0.4796, 0.7431, 0.0653], ["S", 0.1462, 0.4095, 0.9998], ["S", 0.1461, 0.4071, 0.1254], ["Mo", 0.4792, 0.2421, 0.0647], ["S", 0.1489, 0.9112, 0.0036], ["S", 0.1457, 0.9096, 0.1288], ["Mo", 0.6458, 0.5762, 0.065], ["S", 0.3125, 0.2416, 0.0006], ["S", 0.314, 0.2442, 0.1286], ["Mo", 0.8116, 0.9088, 0.0652], ["S", 0.4805, 0.5776, 0.001], ["S", 0.4782, 0.5748, 0.1286], ["Mo", 0.6458, 0.0761, 0.0654], ["S", 0.3144, 0.7445, 0.0013], ["S", 0.3122, 0.7415, 0.1287], ["Mo", 0.8123, 0.409, 0.064], ["S", 0.4796, 0.0752, 0.0015], ["S", 0.4801, 0.0772, 0.1296], ["Mo", 0.9781, 0.7427, 0.0652], ["S", 0.6456, 0.4097, 0.0008], ["S", 0.6463, 0.4089, 0.1283], ["Mo", 0.9785, 0.2421, 0.0635], ["S", 0.6453, 0.9096, 0.0019], ["S", 0.6457, 0.9094, 0.1294], ["O", 0.0165, 0.0877, 0.7699], ["O", 0.0132, 0.8163, 0.8908], ["La", 0.3517, 0.6961, 0.2747], ["O", 0.4977, 0.2789, 0.2718], ["Sc", 0.6374, 0.9506, 0.2957], ["La", 0.559, 0.5798, 0.7701], ["O", 0.3218, 0.8104, 0.4462], ["La", 0.5036, 0.7789, 0.6521], ["O", 0.6948, 0.2694, 0.517], ["O", 0.6483, 0.9704, 0.445], ["Sc", 0.7393, 0.1448, 0.6059], ["O", 0.5062, 0.1421, 0.7638], ["Sc", 0.434, 0.0795, 0.2894], ["Sc", 0.4835, 0.9661, 0.4044], ["O", 0.5522, 0.7362, 0.8566], ["Sc", 0.6143, 0.3316, 0.459], ["O", 0.2473, 0.0681, 0.8485], ["O", 0.3695, 0.4732, 0.3057], ["La", 0.0854, 0.4323, 0.6473], ["O", 0.953, 0.7805, 0.27], ["Sc", 0.3254, 0.3617, 0.5074], ["O", 0.1358, 0.9031, 0.7633], ["O", 0.4927, 0.8154, 0.3517], ["O", 0.6476, 0.0354, 0.6788], ["O", 0.9941, 0.8917, 0.6008], ["La", 0.7705, 0.7124, 0.6342], ["O", 0.7196, 0.4742, 0.6573], ["O", 0.1948, 0.2956, 0.6696], ["Sc", 0.8567, 0.5167, 0.7163], ["Sc", 0.2646, 0.1051, 0.4167], ["Sc", 0.8072, 0.2387, 0.3608], ["O", 0.9115, 0.167, 0.6533], ["La", 0.4024, 0.0635, 0.541], ["O", 0.3117, 0.0936, 0.6839], ["O", 0.949, 0.2285, 0.4149], ["Sc", 0.6816, 0.9194, 0.5196], ["O", 0.4538, 0.7238, 0.7509], ["O", 0.7173, 0.4536, 0.782], ["Sc", 0.5266, 0.8705, 0.8065], ["La", 0.8399, 0.5735, 0.8594], ["Sc", 0.7153, 0.4009, 0.5805], ["O", 0.0715, 0.6141, 0.6943], ["O", 0.5388, 0.4007, 0.5335], ["La", 0.8643, 0.9648, 0.4046], ["Sc", 0.92, 0.8637, 0.7577], ["Sc", 0.1741, 0.2984, 0.751], ["O", 0.6016, 0.1055, 0.3391], ["O", 0.8272, 0.0691, 0.3264], ["O", 0.9587, 0.3756, 0.314], ["O", 0.8387, 0.3588, 0.8573], ["O", 0.2344, 0.5393, 0.3833], ["La", 0.1423, 0.843, 0.6578], ["O", 0.9069, 0.7186, 0.7069], ["Sc", 0.3149, 0.1174, 0.7682], ["Sc", 0.7962, 0.5824, 0.3835], ["O", 0.2913, 0.6208, 0.617], ["La", 0.934, 0.3368, 0.4941], ["O", 0.1568, 0.7122, 0.3162], ["O", 0.1497, 0.5474, 0.2208], ["O", 0.1104, 0.3137, 0.8382], ["O", 0.5532, 0.9577, 0.5691], ["O", 0.231, 0.0033, 0.2592], ["Sc", 0.7501, 0.711, 0.2823], ["Sc", 0.6434, 0.6177, 0.5113], ["O", 0.8453, 0.0996, 0.5451], ["O", 0.438, 0.5758, 0.4888], ["Sc", 0.8178, 0.0748, 0.7237], ["O", 0.2191, 0.8365, 0.5647], ["Sc", 0.7061, 0.2501, 0.7957], ["O", 0.0545, 0.6255, 0.8157], ["O", 0.3047, 0.3079, 0.4275], ["O", 0.1673, 0.0153, 0.4841], ["La", 0.9606, 0.5583, 0.2679], ["O", 0.7826, 0.3868, 0.4094], ["O", 0.3506, 0.8596, 0.6938], ["Sc", 0.1584, 0.6687, 0.4026], ["La", 0.477, 0.6032, 0.394], ["O", 0.8755, 0.3286, 0.7469], ["O", 0.8052, 0.6053, 0.5516], ["La", 0.1322, 0.309, 0.3514], ["La", 0.4209, 0.3333, 0.6485], ["O", 0.7894, 0.8173, 0.4827], ["O", 0.1542, 0.3707, 0.5367], ["O", 0.7375, 0.7382, 0.3604], ["O", 0.0951, 0.0497, 0.3654], ["O", 0.5371, 0.5769, 0.6803], ["O", 0.562, 0.1997, 0.6195], ["O", 0.7729, 0.8755, 0.7119], ["Sc", 0.2437, 0.6911, 0.7496], ["La", 0.289, 0.6648, 0.5259], ["Sc", 0.1117, 0.8854, 0.3256], ["Sc", 0.0178, 0.4213, 0.812], ["O", 0.6217, 0.7431, 0.5718], ["La", 0.0549, 0.1241, 0.5898], ["La", 0.0197, 0.7853, 0.507], ["O", 0.4722, 0.937, 0.2504], ["O", 0.6177, 0.7755, 0.257], ["O", 0.9995, 0.7319, 0.3982], ["Sc", 0.1734, 0.8543, 0.8352], ["O", 0.7449, 0.5276, 0.3044], ["O", 0.2933, 0.216, 0.5702], ["O", 0.8765, 0.3634, 0.5964], ["O", 0.7038, 0.0577, 0.798], ["O", 0.6371, 0.5246, 0.4353], ["O", 0.7939, 0.7313, 0.813], ["O", 0.4585, 0.1346, 0.4481], ["O", 0.1757, 0.4811, 0.7511], ["O", 0.3624, 0.3226, 0.7627], ["O", 0.3154, 0.992, 0.3591], ["Sc", 0.4866, 0.0695, 0.6873], ["O", 0.0726, 0.5857, 0.4802], ["O", 0.8155, 0.9495, 0.8902], ["La", 0.0711, 0.1103, 0.8672], ["O", 0.335, 0.831, 0.8184], ["H", 0.412, 0.424, 0.2881], ["H", 0.5854, 0.3596, 0.2838], ["H", 0.1255, 0.452, 0.2139], ["H", 0.1786, 0.9692, 0.2262], ["H", 0.7632, 0.8555, 0.8734], ["H", 0.4856, 0.6925, 0.8857], ["H", 0.048, 0.8347, 0.9277], ["H", 0.762, 0.9941, 0.8797]]}, "definitions": "The barrier for holes is the channel's valence edge less the insulator's, and that for electrons is the insulator's conduction edge less the channel's. By our own rule, the glass's valence edge passes over one filled level for every 20 anions, which in oxides usually puts it 0.2 to 0.7 eV under the highest, and with nitrogen can put it further. Its conduction edge passes over up to as many empty levels that are spread over fewer than ten atoms.", "run_times": ["r²SCAN and HSE06 on the channel in our DFT code, 2 runs (3 to 12 atoms): 8 to 30 s each on 16 vCPUs (AMD EPYC, Intel Xeon).", "melt, quench and vibrations of the glass with PET-MAD, 6 runs (100 atoms): 1,692 to 2,012 s each on 4 vCPUs (AMD EPYC).", "r²SCAN relaxation of the glass in our DFT code, 6 runs (100 atoms): 200 to 399 s each on 16 vCPUs (AMD EPYC, Intel Xeon).", "levels of the glass in our DFT code, once with HSE06 and twice with dielectric-dependent PBE0, 6 runs (100 atoms): 235 to 506 s each on 16 vCPUs (AMD EPYC, Intel Xeon).", "melt and quench of the film with PET-MAD, 16 runs (122 atoms): 839 to 2,504 s each on 4 vCPUs (AMD EPYC, Intel Xeon).", "relaxation of the sheet on the film with PET-MAD and D3, 16 runs (158 atoms): 248 to 758 s each on 4 vCPUs (AMD EPYC, Intel Xeon).", "r²SCAN+rVV10 relaxation of the stack in our DFT code, 15 runs (158 atoms): 78 to 184 s each on 16 vCPUs (AMD EPYC, Intel Xeon).", "r²SCAN+rVV10 relaxation of the stack in our DFT code, with no result as it stopped with an error, 2 runs: 358 to 585 s each on 16 vCPUs (AMD EPYC)."]}